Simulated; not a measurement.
{"formula": "Rb3PtH5", "space_group": "P4/mbm", "property": "lattice thermal conductivity", "of": {"temperature_K": 600}, "method": {"name": "the phonons' Boltzmann equation with three-phonon, four-phonon and isotope scattering, and wave-like tunnelling between branches, on forces from r²SCAN", "program": "The DFT code, phono3py 4.13 and FourPhonon 1.3, with our own scripts for the force constants", "known_error": "In our tests near 300 K, some in PBEsol, crystals that were too anharmonic for this method or had imaginary modes came out at 0.3 to 4 times the measured value."}, "notes": ["The crystal is taken as perfectly ordered, and any mixing of its elements on one kind of site, as in a solid solution, would usually lower the conductivity, and greatly if their masses differ widely.", "An element's sites are numbered in the order in which the structure lists them.", "Wavevectors q are in the reciprocal axes of the conventional cell.", "The values leave out spin–orbit coupling.", "The remaining notes are on the crystal's structure and ground state.", "The gap in r²SCAN is typically 20 to 30% too narrow, by our tests."], "caution": "Some of these results are doubtful; see the notes after them.", "values": {"conductivity_W_per_m_K": null}, "structure": {"cell": {"a": 7.733, "c": 5.961}, "sites": [["Rb", "2a", 0, 0, 0], ["Rb", "4h", 0.184, 0.684, 0.5], ["Pt", "2d", 0, 0.5, 0], ["H", "2b", 0, 0, 0.5], ["H", "8k", 0.3921, 0.8921, 0.1928]], "relaxed_in": "r²SCAN", "starting_structure": "a calculated one from the Materials Project"}, "ground_state": {"method": "r²SCAN", "program": "dft", "energy_above_hull_meV_per_atom": 4, "magnetic_order": "none"}, "notes_on_the_results": {"notes": ["The conductivity isn't settled, since in displacements as large as thermal motion's at 600 K the cubic forces are 36.0% of the harmonic ones, and we trust force constants of the lattice at rest only up to 30%. The fitted force constants give no imaginary phonon.", "Its phonons' widths are on average 64.9% of their frequencies, counting none as over 100%, where we trust this perturbation theory only up to 8%. Without four-phonon scattering, whose calculated rates are unsure once they are so high, the mean width would be 16.9%. The solution itself came to 0.86 W/(m K), as a mean over directions. That and the figures below may be far off, and count as no values. In our tests, crystals that were too anharmonic mostly came out at 0.4 to 0.9 times their measured conductivities, but CuI at 4 times. The force constants were fitted to the forces in 66 randomly displaced supercells, with Born charges found by perturbation theory with r²SCAN.", "By direction, the solution came to 0.70 W/(m K) in the plane of a and b, and 1.18 along c.", "The heat capacity is 1.70 MJ/(m³ K). In displacements as large as classical thermal motion's, the cubic forces are 36% of the harmonic ones. The strongest bonds set that figure, which says little of a loosely held atom. Over all the modes, most of which carry little heat, the phonons' widths are on average 64.9% of their frequencies, and would be 16.9% without four-phonon scattering. Four-phonon collisions make 45% of the scattering of those that carry the heat.", "Half of the heat is carried by phonons below 52 cm⁻¹, and nine tenths below 583, in a spectrum that reaches 2095 and whose widest gap runs from 812 to 1679. Half is carried by free paths of over 0.28 nm, in modes that hold 6.1% of the heat capacity. Half is carried by phonons that are faster than 1.4 km/s, and half by those that live longer than 0.49 ps. These medians follow whichever modes still carry the heat, so more scattering can raise them.", "By frequency, in steps of 100 cm⁻¹ from zero, the shares of the heat are 78, 1, 0, 0, 0, 11 and 5%, with 4% above 700. By branch, counted from the lowest at each wavevector, the first 6 carry 9, 18, 12, 1, 3 and 2%, and the other 48 together 55%.", "These are the 8 modes with the largest shares of the heat on this mesh of 441 wavevectors, each with its number of equivalent wavevectors, its frequency, speed and lifetime, and their joint share: branch 2 at q = (1/7, 0, 0), ×4, 11 cm⁻¹, 1.7 km/s, 8.7 ps, 10.2%; branch 3 at q = (1/7, 0, 0), ×4, 15 cm⁻¹, 2.3 km/s, 2.1 ps, 4.4%; branch 3 at q = (0, 0, 1/9), ×2, 18 cm⁻¹, 2.8 km/s, 2.3 ps, 3.6%; branch 1 at q = (1/7, 0, 1/9), ×8, 12 cm⁻¹, 1.4 km/s, 2.6 ps, 3.5%; branch 1 at q = (1/7, 0, 0), ×4, 8 cm⁻¹, 1.2 km/s, 5.0 ps, 3.0%; branch 2 at q = (1/7, 1/7, 1/9), ×8, 16 cm⁻¹, 1.5 km/s, 1.8 ps, 2.6%; branch 32 at q = (2/7, 1/7, 2/9), ×16, 557 cm⁻¹, 7.0 km/s, 0.03 ps, 1.1%; branch 2 at q = (1/7, 1/7, 0), ×4, 11 cm⁻¹, 1.2 km/s, 2.0 ps, 1.0%. The modes nearest Γ also stand for the longer waves that the mesh misses, so their shares, and those of the lowest frequencies, depend on the mesh. The four-phonon rates are sampled at random, so the lifetime and share of a mode that is scattered mostly that way can be far off.", "It would be 14% higher without four-phonon scattering, the same with one isotope of each element, and the same by relaxation times. Tunnelling between modes gives 94% of it, or 0.81 W/(m K), which is left out of the shares of the heat above. In grains of 100 nm, whose walls scatter every phonon, it is 0.86 W/(m K), or 100% as much. That includes 0.81 W/(m K) of tunnelling, which was calculated again with the walls' scattering added to the modes' widths. Of the heat in those grains, tunnelling aside, half is carried below 57 cm⁻¹ and nine tenths below 592, and the lowest three branches carry 37%. With tunnelling, the conductivity within such a grain is 0.69 W/(m K) along a, 0.69 along b and 1.18 along c. Tunnelling isn't calculated again for the mean values without four-phonon scattering and with one isotope of each element, but is held at 0.81 W/(m K).", "By the fitted force constants, the lowest optical mode at Γ is 38 cm⁻¹, moving the atoms mostly perpendicular to c, with 86% of its kinetic energy on Rb (75% on Rb1 and 11% on Rb2) and 14% on Pt; and the lowest mode of the waves that double the cell, at Z, is 15 cm⁻¹, with 78% of its kinetic energy on Rb (49% on Rb1 and 29% on Rb2) and 21% on Pt. Under 40 cm⁻¹ the fit can be off by tens of cm⁻¹, and can hide a weak instability. A mode can be low because its atoms are heavy, so these shares needn't show which atom is held most loosely.", "At 600 K its phonons are strongly damped. Heat then also shifts their frequencies, which is left out, and can change the value by a third or more. The widths and the four-phonon share may be too high, and the conductivity too low, since the crystal has stiff bonds, with phonons up to 2095 cm⁻¹, and where such bonds swing, as in a molecular ion, this method can overstate four-phonon scattering. Hydrogen's zero-point motion is large, and its effect on the force constants is left out. In our test, r²SCAN gave LiH 1.5 times its measured conductivity, and NaH 3 times a pressed pellet's.", "A separate calculation of its harmonic spectrum, by frozen waves, found no imaginary mode at its own wavevectors."]}, "run_times": {"this_property": ["Drawing of randomly displaced supercells: 1 s on 4 vCPUs (AMD EPYC).", "r²SCAN single point, 70 runs: from 7 s (72 atoms, 4 k-points) to 28 s (90 atoms, 12 k-points) on 16 vCPUs (AMD EPYC), summing to 14 min.", "r²SCAN DFPT permittivity and Born charges with their ground state (18 atoms, 36 k-points, further k-points of its own for the field's response): 13 s on 16 vCPUs (AMD EPYC).", "phono3py and FourPhonon, phonon Boltzmann transport with three-phonon scattering and randomly sampled four-phonon processes, after a fit of force constants to given forces (18 atoms, 441 three-phonon q-points): 2.8 min on 16 vCPUs (AMD EPYC).", "Together these used 4.7 vCPU-hours."]}}